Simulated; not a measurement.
{"formula": "SrAg6O4", "space_group": "Pnna", "property": "band gap", "method": {"name": "HSE06, without phonons or spin–orbit coupling, but for the values that name the coupling", "program": "dft", "known_error": "In our tests on 80 compounds of Cu or Ag, HSE06 missed the measured gap by 0.35 eV on average, and was usually too narrow."}, "notes": ["HSE06's band edges were sought on its k-mesh, at points where the ground state's bands lie at or near their edges, and where its own levels pointed to a narrower gap. So a place that symmetry doesn't fix is usually taken from those bands, and is only rough.", "Coordinates of k are in the reciprocal axes of the conventional cell."], "values": {"band_gap_eV": 1.97, "gap_type": "indirect", "valence_top_at": "near k = (0, 0, 0.31)", "conduction_bottom_at": "Γ", "least_direct_gap_eV": 2.01, "least_direct_gap_at": "Γ", "band_gap_with_spin_orbit_eV": 1.95}, "structure": {"cell": {"a": 6.497, "b": 12.459, "c": 8.937}, "sites": [["Ag", "4a", 0, 0, 0], ["Ag", "4d", 0.0933, 0.25, 0.25], ["Ag", "8e", 0.076, 0.739, 0.4604], ["Ag", "8e", 0.2076, 0.1212, 0.7355], ["Sr", "4c", 0.25, 0, 0.382], ["O", "8e", 0.0457, 0.6199, 0.917], ["O", "8e", 0.0923, 0.6033, 0.3268]], "relaxed_in": "r²SCAN", "starting_structure": "a measured one from the Crystallography Open Database"}, "ground_state": {"method": "r²SCAN", "program": "dft", "energy_above_hull_meV_per_atom": 2, "band_gap_eV": 1.17, "magnetic_order": "none"}, "notes_on_the_results": {"notes": ["At their nearest, the two edges' k-points lie 0.22 Å⁻¹ apart.", "The gap with spin–orbit coupling is HSE06's, less the 0.02 eV that the coupling takes from the gap in r²SCAN on this structure."]}, "run_times": {"this_property": ["HSE06 single point with band energies (44 atoms, 16 k-points, bands at 6 k-points): 63 s on 32 vCPUs (AMD EPYC).", "r²SCAN+SOC single point with band energies (44 atoms, 18 k-points, with a search for the band edges over many further k-points): 96 s on 16 vCPUs (AMD EPYC).", "Together these used 59 vCPU-minutes.", "Of these, the runs added for a study of the band edges with spin–orbit coupling (methods run: r²SCAN+SOC) used 26 vCPU-minutes.", "A calculation may also rest on runs that weren't added for it."]}}